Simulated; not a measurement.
{"formula": "Ag2FeSbO6", "space_group": "P2_1/c", "property": "altermagnetism and spin splitting", "method": {"name": "r²SCAN+U (U = 2.5 eV on Fe)", "program": "dft", "known_error": "Its classing of a given order agreed with a second analysis for all 137 antiferromagnets in our tests, so it is as sure as the calculated order and structure."}, "notes": ["The values leave out spin–orbit coupling.", "The remaining notes are on the crystal's structure and ground state.", "r²SCAN+U can choose the wrong magnetic order, or give one to a crystal that really has none."], "caution": "The crystal's structure or ground state is in some doubt; see the notes after the results.", "values": {"is_altermagnet": false, "largest_spin_moment_within_a_sphere_μB": 3.99, "best_other_order_less_best_altermagnet_meV_per_magnetic_atom": null}, "structure": {"cell": {"a": 5.346, "b": 5.482, "c": 9.442, "beta": 123.43}, "sites": [["Ag", "4e", 0.2323, 0.0673, 0.7198], ["Fe", "2a", 0, 0, 0], ["Sb", "2d", 0.5, 0, 0.5], ["O", "4e", 0.1399, 0.049, 0.2569], ["O", "4e", 0.269, 0.7124, 0.0606], ["O", "4e", 0.3593, 0.2175, 0.0669]], "relaxed_in": "r²SCAN+U (U = 2.5 eV on Fe)", "starting_structure": "a calculated one from the Open Quantum Materials Database"}, "ground_state": {"method": "r²SCAN+U", "program": "dft", "energy_above_hull_meV_per_atom": 133, "magnetic_order": "antiferromagnetic"}, "notes_on_the_results": {"notes": ["In the calculated order, spins are parallel out to 5.35 Å, and opposed in half of the Fe–Fe pairs at 5.46 Å and in all at 5.48 Å. That leaves out the atoms with smaller moments. The real crystal's pattern can be another.", "It isn't an altermagnet, since a translation takes one spin's atoms to the other's, which makes the two spins' bands the same at every k-point.", "The remaining notes are on the crystal's structure and ground state.", "The crystal has moments on Ag, which has no U, and in our tests on such compounds the gap in r²SCAN+U was typically a third of HSE06's."]}}